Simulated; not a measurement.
{"formula": "C15H8ClFO2", "space_group": "P-1", "property": "orbital make-up of the electronic states", "method": {"name": "r²SCAN+rVV10, with Löwdin's projections of the states", "program": "our DFT code", "known_error": "In our tests on 61 crystals, our DFT code and VASP agreed within 0.05 eV on a centre and 1 point on a share nine times in ten, but another choice of orbitals often changes a share by 10 to 60% of itself, and typically moves a centre by 0.1 eV, or by 0.3 for an early metal's d and 0.7 for a metal's p."}, "notes": ["Our DFT code projects the states on free atoms' orbitals, made orthogonal by Löwdin's method, and our own script averages over energy, so counts and shares are approximate.", "A shell's centre is the mean energy of the middle 80% of its filled states, over all its element's atoms, and its marks are the means around their 10% and 90% points. Its count includes its share of the bonds, so a formally empty shell has one too.", "What a shell has below the lowest energy that is counted, as in the 2s bands of N, O and F, is left out, so its count can be short.", "Energies are from the valence-band top, and states are counted down to −12 eV. A shell may have gaps between its marks, so its centre is a mean and needn't be a level. Weight in a distant band can pull a mark far out, and the centre too.", "The shares of the highest filled and the lowest empty state are means over any states that are degenerate with them. Those within 0.3 eV can differ, since a flatter band nearby can outweigh that state.", "The rest of the states lies in shells that aren't named, such as most elements' outer s, or in no orbital, as between the atoms.", "The remaining notes are on the crystal's structure and ground state.", "In a crystal of molecules, the gap in r²SCAN+rVV10 was typically 35 to 45% narrower than by G₀W₀ in our tests."], "values": {"filled_shells": {"C 2p": {"electrons_per_atom": 2.7, "centre_eV": -5.02, "lower_mark_eV": -9.8, "upper_mark_eV": -1.0}, "H 1s": {"electrons_per_atom": 0.7, "centre_eV": -5.84, "lower_mark_eV": -9.9, "upper_mark_eV": -3.2}, "O 2p": {"electrons_per_atom": 4.5, "centre_eV": -4.31, "lower_mark_eV": -9.1, "upper_mark_eV": -1.2}, "Cl 3p": {"electrons_per_atom": 5.1, "centre_eV": -3.33, "lower_mark_eV": -6.5, "upper_mark_eV": -1.5}, "F 2p": {"electrons_per_atom": 5.3, "centre_eV": -5.96, "lower_mark_eV": -9.4, "upper_mark_eV": -3.1}}, "shares_within_0.3_eV_of_the_valence_band_top_percent": {"C 2p": 80, "O 2p": 17, "Cl 3p": 2, "the rest": 1}, "shares_within_0.3_eV_of_the_conduction_band_bottom_percent": {"C 2p": 78, "O 2p": 16, "H 1s": 1, "the rest": 5}, "shares_of_the_highest_filled_state_percent": {"C 2p": 82, "O 2p": 14, "Cl 3p": 2, "the rest": 1}, "shares_of_the_lowest_empty_state_percent": {"C 2p": 78, "O 2p": 17, "H 1s": 1, "the rest": 5}}, "structure": {"cell": {"a": 7.066, "b": 7.314, "c": 11.457, "alpha": 78.86, "beta": 83.01, "gamma": 77.22}, "sites": [["C", "2i", 0.0204, 0.0435, 0.1978], ["C", "2i", 0.0633, 0.7324, 0.9871], ["C", "2i", 0.1178, 0.864, 0.8901], ["C", "2i", 0.1951, 0.6404, 0.0698], ["C", "2i", 0.2245, 0.1233, 0.6961], ["C", "2i", 0.2355, 0.4592, 0.5932], ["C", "2i", 0.2511, 0.2666, 0.5892], ["C", "2i", 0.2493, 0.5933, 0.4906], ["C", "2i", 0.2844, 0.2159, 0.4762], ["C", "2i", 0.2833, 0.5342, 0.3805], ["C", "2i", 0.3029, 0.3439, 0.3718], ["C", "2i", 0.3062, 0.9044, 0.8762], ["C", "2i", 0.3563, 0.0397, 0.7752], ["C", "2i", 0.3823, 0.68, 0.0566], ["C", "2i", 0.4379, 0.8098, 0.9613], ["H", "2i", 0.0823, 0.2963, 0.0043], ["H", "2i", 0.1529, 0.5375, 0.1444], ["H", "2i", 0.2333, 0.7414, 0.4971], ["H", "2i", 0.2932, 0.6401, 0.3009], ["H", "2i", 0.3288, 0.2931, 0.2874], ["H", "2i", 0.4169, 0.1603, 0.0504], ["H", "2i", 0.4861, 0.6065, 0.121], ["H", "2i", 0.5004, 0.0722, 0.7618], ["O", "2i", 0.0423, 0.0825, 0.7075], ["O", "2i", 0.1852, 0.067, 0.1964], ["Cl", "2i", 0.1966, 0.5362, 0.7298], ["F", "2i", 0.2992, 0.0317, 0.4698]], "relaxed_in": "r²SCAN+rVV10", "starting_structure": "a measured one from the Crystallography Open Database"}, "ground_state": {"method": "r²SCAN+rVV10", "program": "our DFT code", "energy_above_hull_meV_per_atom": 265, "magnetic_order": "none"}, "notes_on_the_results": {"notes": ["The remaining notes are on the crystal's structure and ground state.", "Its volume ends 7% smaller than in the measured structure from which it began. The calculation leaves out thermal and zero-point expansion."]}, "run_times": {"this_property": ["Our DFT code, r²SCAN+rVV10 single point with density of states (54 atoms, 48 k-points, 320-point k-mesh for the density of states): 75 s on 16 vCPUs (AMD EPYC)."]}}